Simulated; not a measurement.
{"material": "amorphous SiO₂/largely crystalline HfO₂ with an oxide layer of 50% B and 50% P", "family": "dipole layers between amorphous silica and largely crystalline hafnia", "design": {"dopant": "P", "codopant": "B", "share": 50}, "added_cations_1e14_per_cm2": {"B": 3.63, "P": 3.63}, "method": "Learned potentials made this structure. NEP89 quenched the two films, and PET-MAD relaxed them, and then, with every mass set to 25 u, melted the middle of the stack at 5000 K, held it at 3200 K for 4.5 ps, cooled it to 1400 K in 9 ps and then to 100 K, and relaxed it. r²SCAN at 500 eV (PAW, Γ point, dipole correction) then relaxed it for up to 12 steps, towards 0.12 eV/Å. Atoms tagged 0 stayed where the potentials put them, and those tagged 2 moved as one body. The undoped stacks' and crystalline oxides' values were calculated beforehand in the DFT code, with the same PAW files. A threshold shift is the vacuum step of a blank, which is the same stack with a layer of HfO₂, less this stack's. In trials with P alone, no chain of bonds joined the silica to the hafnia in 3 of 16 cells. The shift of such a cell is that of two separate faces with the oxide between them, and not of a bonded gate stack.", "check_against_measurements": "This method missed its check: for six elements, differences between mean shifts were 0.32 V off, where 0.25 was allowed and predicting no change gives 0.44. That supports a large change's direction, and not its size. The other quantities are unchecked. No measured shift was compared for B. No measured shift was compared for P.", "limits": "There is no silicon channel, gate metal or fixed charge, and the layer was put at the interface by hand. The potentials have no explicit long-range electrostatics. PET-MAD's energies favour large dipoles more than r²SCAN's do, so it probably exaggerates differences between layers. The slab's free faces can set its gap. The melt's height is fixed by an assumed volume for each oxide, which the added thickness mostly repeats.", "note": "This is one small glass. Its step scatters from glass to glass by 0.6 to 1.2 V, depending on the layer, so only the mean of many is a prediction. A state's shares are as the DFT code divides it among the atoms, and another division would give other shares.", "zero_of_the_shifts": "The blank only adds HfO₂ to HfO₂, which should shift nothing, yet its vacuum step lies 0.26 ± 0.05 V from that of the stack with no layer, for an unknown cause. So the zero of these shifts is unsure by about that much, and those from the blank were mostly more negative than the measured ones.", "threshold_shift_of_all_cells_V": {"mean": -0.343, "standard_error": 0.113, "cells": 126, "mean_from_the_stack_with_no_layer": -0.078}, "r2SCAN": {"vacuum_step_hafnia_less_silica_eV": -0.301, "slab_gap_eV": 3.822, "highest_filled_state_shares": {"O": 0.96, "Si": 0.0, "Hf": 0.04, "B": 0.0, "P": 0.0}, "lowest_empty_state_shares": {"O": 0.41, "Si": 0.02, "Hf": 0.55, "B": 0.01, "P": 0.01}, "threshold_shift_V": -0.447, "largest_force_left_eV_per_angstrom": 0.097, "dopants": {"B": {"effective_coordination_number": 2.93, "oxygen_bond_angstrom": 1.371, "share_of_its_oxygens_on_Si": 0.09, "share_of_its_oxygens_on_Hf": 0.73}, "P": {"effective_coordination_number": 3.96, "oxygen_bond_angstrom": 1.535, "share_of_its_oxygens_on_Si": 0.25, "share_of_its_oxygens_on_Hf": 0.69}}, "Si_O_Si_bridges": 44, "oxygens_on_one_Si": 8, "O_O_bonds": 0}, "structure_from_the_learned_potentials": {"cell_angstrom": [10.5, 10.5, 29.0], "elements": "O Si Si O Si Si O O O O O O O O Si Si O Si O O Si O Si O O O O O O O O O Si Si Si Si O Si O O O O O O O O O Si Si Si O O Si O Si Si Si O O Si O Si O O O O O O O O Si O O O O Hf O Hf Hf O O Hf O O Hf O O O O O O O O O Hf O O O O Hf Hf O Hf Hf Hf O O Hf O Hf O O Hf Hf Hf O Hf O Hf Hf O Hf O O O O O O O O O O O O Hf O O Hf O O Hf Hf O O O O B P O O O B O O O B O P O P O O B O O P O O", "tags": "001111010100100111101010100001111000001110011111100001000101111000001001212112212111211222221112121212211222212222211212111111122121111222211212111111111111111111111111", "positions_angstrom": [[3.792, 8.636, 7.442], [7.759, 6.128, 5.709], [9.163, 1.339, 9.179], [5.458, 9.203, 12.156], [10.449, 8.854, 8.763], [2.212, 9.305, 10.898], [2.529, 9.743, 5.513], [4.247, 5.007, 9.62], [0.84, 8.974, 7.316], [9.646, 7.417, 8.764], [9.82, 1.981, 7.844], [0.315, 0.647, 5.824], [0.891, 8.823, 10.116], [5.934, 2.507, 5.418], [5.158, 8.145, 8.183], [5.694, 0.302, 11.786], [0.141, 4.587, 11.091], [3.17, 1.103, 8.911], [4.352, 1.193, 12.113], [5.305, 6.587, 7.801], [1.024, 5.569, 11.944], [7.894, 6.068, 7.32], [3.947, 5.251, 11.178], [7.062, 10.428, 5.372], [7.623, 1.666, 9.694], [6.581, 5.103, 5.26], [7.075, 1.338, 7.57], [5.059, 8.904, 5.135], [7.426, 7.683, 5.3], [5.346, 8.205, 9.759], [3.225, 8.127, 11.204], [5.717, 0.275, 10.141], [9.323, 3.823, 10.577], [0.003, 4.905, 5.848], [1.467, 10.311, 6.597], [2.9, 5.617, 5.642], [6.392, 8.9, 7.44], [5.436, 4.038, 5.726], [4.007, 3.814, 11.927], [4.963, 6.423, 11.731], [8.13, 3.742, 11.638], [0.161, 3.307, 5.694], [8.515, 2.015, 5.522], [4.641, 4.116, 15.774], [1.33, 0.404, 14.543], [9.904, 2.316, 10.269], [2.975, 2.3, 10.031], [0.905, 1.788, 13.72], [6.189, 1.198, 8.905], [7.073, 1.446, 5.952], [10.377, 5.223, 7.446], [4.625, 1.343, 8.15], [3.629, 8.592, 5.806], [8.75, 4.815, 9.422], [6.535, 8.962, 5.801], [9.963, 1.967, 6.224], [4.356, 5.309, 8.065], [1.978, 2.162, 12.559], [9.2, 5.596, 5.126], [3.321, 2.352, 11.646], [2.962, 10.332, 9.919], [4.825, 7.996, 11.272], [9.521, 10.214, 9.052], [1.372, 5.433, 5.174], [4.016, 4.548, 5.055], [2.956, 5.472, 7.267], [5.168, 4.098, 7.341], [2.117, 0.875, 7.671], [10.184, 8.181, 16.196], [3.246, 7.139, 5.234], [9.157, 5.873, 8.299], [6.96, 0.976, 12.485], [4.294, 7.483, 23.945], [1.934, 3.101, 18.572], [0.797, 10.298, 23.9], [2.597, 8.889, 19.468], [4.336, 1.708, 16.852], [0.796, 3.678, 22.41], [4.297, 8.929, 22.423], [10.304, 1.896, 19.373], [6.048, 5.093, 21.929], [2.454, 5.056, 19.685], [2.958, 0.28, 18.475], [1.331, 4.919, 13.395], [4.295, 3.677, 22.413], [1.681, 8.331, 14.527], [7.856, 0.952, 19.266], [6.048, 10.343, 21.939], [0.795, 5.043, 23.886], [7.794, 10.297, 23.9], [7.798, 5.044, 23.886], [2.546, 5.092, 21.93], [6.52, 6.395, 19.268], [3.192, 6.136, 16.076], [3.682, 2.102, 18.706], [7.793, 2.239, 23.941], [9.888, 9.885, 17.94], [7.793, 7.484, 23.944], [6.671, 3.753, 17.873], [6.045, 6.339, 23.516], [6.106, 2.678, 16.138], [4.294, 2.237, 23.944], [0.796, 8.931, 22.426], [1.482, 7.18, 16.334], [8.104, 2.505, 13.118], [2.547, 2.563, 22.128], [9.546, 7.816, 22.134], [7.796, 8.93, 22.424], [9.545, 10.343, 21.944], [6.105, 10.198, 19.762], [6.045, 7.816, 22.133], [2.545, 10.344, 21.941], [9.545, 6.338, 23.516], [9.544, 1.096, 23.525], [2.545, 6.339, 23.516], [7.894, 9.207, 20.272], [5.995, 4.588, 19.732], [0.796, 2.24, 23.94], [8.422, 2.704, 18.613], [6.045, 1.092, 23.522], [2.594, 8.611, 17.305], [7.296, 6.654, 17.55], [9.032, 5.794, 17.613], [4.116, 3.848, 20.229], [0.8, 3.982, 20.307], [6.449, 0.63, 15.734], [7.71, 3.708, 20.22], [9.545, 2.564, 22.13], [4.3, 10.295, 23.897], [5.64, 6.271, 16.502], [4.297, 5.043, 23.886], [5.288, 1.504, 19.618], [2.8, 6.942, 19.584], [0.76, 9.226, 20.22], [9.55, 10.406, 19.883], [9.546, 5.092, 21.928], [6.044, 2.564, 22.129], [7.794, 3.678, 22.411], [2.546, 7.818, 22.133], [5.472, 9.552, 17.901], [4.048, 10.145, 16.782], [2.546, 1.094, 23.523], [4.387, 9.156, 20.319], [0.796, 7.484, 23.944], [2.421, 5.777, 11.246], [4.156, 4.934, 18.087], [9.653, 7.365, 12.843], [0.346, 4.406, 14.51], [0.916, 5.917, 18.084], [3.571, 9.913, 14.68], [7.931, 8.484, 17.248], [10.232, 5.235, 17.931], [8.723, 10.246, 15.76], [9.9, 1.617, 13.254], [8.126, 1.9, 16.68], [0.609, 3.11, 19.171], [0.983, 3.004, 14.866], [2.19, 9.682, 14.049], [10.154, 3.867, 18.201], [4.388, 5.357, 16.596], [1.984, 9.822, 12.488], [0.23, 6.982, 12.197], [7.745, 0.704, 16.076], [6.869, 3.177, 14.467], [0.516, 5.434, 15.605], [9.221, 9.18, 16.782], [8.655, 7.75, 13.425], [9.445, 4.213, 14.031]]}, "structure_after_r2SCAN": {"cell_angstrom": [10.5, 10.5, 29.0], "elements": "O Si Si O Si Si O O O O O O O O Si Si O Si O O Si O Si O O O O O O O O O Si Si Si Si O Si O O O O O O O O O Si Si Si O O Si O Si Si Si O O Si O Si O O O O O O O O Si O O O O Hf O Hf Hf O O Hf O O Hf O O O O O O O O O Hf O O O O Hf Hf O Hf Hf Hf O O Hf O Hf O O Hf Hf Hf O Hf O Hf Hf O Hf O O O O O O O O O O O O Hf O O Hf O O Hf Hf O O O O B P O O O B O O O B O P O P O O B O O P O O", "tags": "001111010100100111101010100001111000001110011111100001000101111000001001212112212111211222221112121212211222212222211212111111122121111222211212111111111111111111111111", "positions_angstrom": [[3.792, 8.636, 7.442], [7.759, 6.128, 5.709], [9.154, 1.307, 9.163], [5.376, 9.173, 12.155], [10.429, 8.843, 8.731], [2.175, 9.269, 10.852], [2.529, 9.743, 5.513], [4.179, 5.012, 9.615], [0.84, 8.974, 7.316], [9.626, 7.414, 8.741], [9.82, 1.981, 7.844], [0.315, 0.647, 5.824], [0.862, 8.804, 10.068], [5.934, 2.507, 5.418], [5.158, 8.145, 8.183], [5.608, 0.272, 11.811], [0.066, 4.507, 11.177], [3.171, 1.078, 8.912], [4.252, 1.14, 12.16], [5.305, 6.587, 7.801], [0.936, 5.549, 11.967], [7.894, 6.068, 7.32], [3.905, 5.213, 11.189], [7.062, 10.428, 5.372], [7.616, 1.559, 9.7], [6.581, 5.103, 5.26], [7.075, 1.338, 7.57], [5.059, 8.904, 5.135], [7.426, 7.683, 5.3], [5.328, 8.207, 9.76], [3.174, 8.077, 11.156], [5.631, 0.312, 10.166], [9.269, 3.776, 10.575], [0.003, 4.905, 5.848], [1.467, 10.311, 6.597], [2.9, 5.617, 5.642], [6.392, 8.9, 7.44], [5.436, 4.038, 5.726], [3.995, 3.765, 11.912], [4.919, 6.392, 11.722], [8.012, 3.66, 11.558], [0.161, 3.307, 5.694], [8.515, 2.015, 5.522], [4.224, 4.2, 15.593], [1.195, 0.409, 14.468], [9.88, 2.291, 10.249], [2.945, 2.254, 10.041], [0.769, 1.798, 13.663], [6.178, 1.163, 8.909], [7.073, 1.446, 5.952], [10.377, 5.223, 7.446], [4.625, 1.343, 8.15], [3.629, 8.592, 5.806], [8.763, 4.81, 9.422], [6.535, 8.962, 5.801], [9.963, 1.967, 6.224], [4.356, 5.309, 8.065], [1.894, 2.183, 12.549], [9.2, 5.596, 5.126], [3.261, 2.32, 11.662], [2.951, 10.285, 9.884], [4.778, 7.962, 11.261], [9.504, 10.193, 8.999], [1.372, 5.433, 5.174], [4.016, 4.548, 5.055], [2.956, 5.472, 7.267], [5.168, 4.098, 7.341], [2.117, 0.875, 7.671], [9.759, 8.272, 16.068], [3.246, 7.139, 5.234], [9.157, 5.873, 8.299], [6.87, 0.944, 12.506], [3.775, 7.597, 23.822], [1.424, 3.164, 18.461], [0.277, 10.412, 23.777], [2.1, 8.985, 19.369], [3.876, 1.765, 16.693], [0.277, 3.792, 22.287], [3.777, 9.043, 22.3], [9.796, 1.984, 19.268], [5.529, 5.207, 21.806], [1.939, 5.151, 19.582], [2.498, 0.347, 18.329], [1.118, 5.009, 13.479], [3.776, 3.791, 22.289], [1.306, 8.33, 14.42], [7.346, 1.051, 19.174], [5.528, 10.457, 21.816], [0.276, 5.157, 23.762], [7.274, 10.411, 23.777], [7.279, 5.158, 23.762], [2.027, 5.206, 21.806], [6.031, 6.467, 19.145], [2.753, 6.212, 15.92], [3.186, 2.191, 18.525], [7.274, 2.353, 23.818], [9.437, 10.008, 17.802], [7.274, 7.598, 23.821], [6.17, 3.791, 17.734], [5.525, 6.453, 23.392], [5.659, 2.736, 15.976], [3.774, 2.351, 23.82], [0.277, 9.045, 22.302], [1.045, 7.237, 16.294], [7.958, 2.521, 13.118], [2.027, 2.677, 22.005], [9.027, 7.93, 22.011], [7.276, 9.044, 22.301], [9.025, 10.457, 21.821], [5.611, 10.299, 19.667], [5.525, 7.93, 22.009], [2.026, 10.458, 21.818], [9.026, 6.452, 23.392], [9.025, 1.21, 23.401], [2.026, 6.453, 23.392], [7.393, 9.298, 20.143], [5.482, 4.665, 19.603], [0.276, 2.354, 23.817], [7.916, 2.791, 18.501], [5.526, 1.206, 23.399], [2.139, 8.658, 17.217], [6.81, 6.778, 17.449], [8.524, 5.88, 17.448], [3.608, 3.951, 20.1], [0.284, 4.077, 20.184], [5.966, 0.648, 15.648], [7.188, 3.792, 20.094], [9.025, 2.678, 22.007], [3.78, 10.409, 23.774], [5.194, 6.344, 16.369], [3.777, 5.157, 23.763], [4.769, 1.593, 19.469], [2.311, 7.029, 19.454], [0.252, 9.323, 20.105], [9.05, 10.499, 19.765], [9.027, 5.206, 21.805], [5.524, 2.678, 22.006], [7.275, 3.792, 22.288], [2.027, 7.932, 22.01], [5.03, 9.561, 17.816], [3.648, 10.191, 16.691], [2.026, 1.208, 23.4], [3.879, 9.262, 20.205], [0.276, 7.598, 23.821], [2.369, 5.695, 11.325], [3.671, 4.98, 17.915], [9.586, 7.489, 12.58], [0.11, 4.387, 14.514], [0.387, 6.038, 18.014], [3.337, 9.746, 14.615], [7.507, 8.583, 17.139], [9.72, 5.325, 17.809], [8.264, 10.305, 15.61], [9.777, 1.621, 13.165], [7.652, 1.922, 16.587], [0.1, 3.199, 19.052], [0.797, 3.0, 14.829], [1.955, 9.622, 13.974], [9.652, 3.958, 18.077], [3.942, 5.425, 16.441], [1.855, 9.788, 12.412], [0.17, 6.992, 12.034], [7.266, 0.736, 15.973], [6.572, 3.177, 14.352], [0.144, 5.379, 15.64], [8.792, 9.272, 16.653], [8.571, 7.952, 13.064], [9.234, 4.147, 13.978]]}, "run_times": ["melt and quench of 2 cells with the learned potential PET-MAD, 64 runs (168 atoms): 2,124 to 6,098 s each on 4 vCPUs (AMD EPYC, Intel Xeon).", "r²SCAN relaxation, 128 runs (168 atoms): 118 to 1,279 s each on 16 vCPUs (AMD EPYC, Intel Xeon).", "HSE06 single point, 4 runs (168 atoms): 417 to 1,063 s each on 16 vCPUs (AMD EPYC, Intel Xeon)."]}